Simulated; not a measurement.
{"material": "amorphous Ge₄₆Se₄₉Te₅", "nominal_atomic_percent": {"Ge": 46.0, "Se": 49.0, "Te": 5.0}, "how_its_cells_were_made": "A learned potential (a NEP) cooled 6 melts of about 100 atoms (starting temperature 1200 K) at 0.7 K/ps, under 0.3 GPa, and another, PET-MAD, annealed them. VASP, in r²SCAN+rVV10 without spin, then relaxed each glass's atoms and volume at 0 K. The melts were cooled under a load, which was chosen to bring six trial glasses near their measured densities. So fast a quench leaves more disorder than a real glass has, and the composition may really crystallise or unmix.", "cell": "Number 3 of 6. One cell's values scatter about the glass's.", "atoms_in_the_cell": {"Ge": 46, "Se": 49, "Te": 5}, "structure": {"method": "A learned potential's quench, last relaxed in r²SCAN+rVV10 by our DFT code.", "cubic_cell_side_angstrom": 13.929, "positions_angstrom": {"Ge": [[7.85, 3.58, 5.74], [8.48, 1.01, 8.39], [9.33, 11.02, 2.65], [2.6, 2.15, 8.94], [9.48, 3.09, 9.49], [0.11, 6.88, 7.2], [6.93, 10.39, 11.19], [12.7, 11.62, 12.47], [5.27, 6.05, 4.53], [3.2, 8.95, 2.78], [2.06, 6.84, 5.72], [0.78, 6.48, 3.57], [13.59, 2.13, 5.59], [6.34, 5.76, 12.02], [1.08, 2.59, 1.96], [2.32, 12.64, 7.0], [13.8, 10.83, 6.27], [4.31, 9.55, 8.05], [3.89, 3.9, 13.78], [5.93, 12.45, 7.89], [1.53, 0.36, 13.52], [2.06, 9.61, 0.42], [3.82, 0.44, 1.59], [10.04, 3.42, 12.59], [1.13, 8.48, 12.11], [4.63, 12.89, 4.42], [12.23, 5.97, 11.45], [10.31, 13.54, 0.3], [11.55, 8.84, 9.57], [0.08, 4.45, 7.86], [12.56, 9.5, 2.11], [8.02, 12.58, 11.33], [5.64, 9.51, 3.38], [10.91, 4.77, 5.01], [8.77, 5.56, 8.96], [9.92, 11.16, 8.35], [0.88, 13.46, 10.5], [0.99, 13.88, 4.2], [12.19, 9.54, 4.7], [7.12, 2.33, 0.3], [4.78, 9.81, 12.26], [2.49, 5.66, 10.41], [7.9, 8.23, 0.5], [11.69, 13.79, 6.41], [8.76, 3.51, 2.35], [11.79, 5.32, 1.14]], "Se": [[2.85, 0.62, 11.17], [13.23, 7.44, 1.14], [5.93, 11.04, 5.24], [1.29, 2.9, 13.55], [13.84, 0.54, 2.03], [7.97, 2.94, 11.52], [10.56, 10.03, 0.89], [12.84, 12.46, 4.5], [8.82, 5.67, 6.4], [2.19, 9.18, 5.02], [0.17, 11.1, 1.04], [10.61, 2.31, 0.7], [9.02, 13.27, 6.74], [10.13, 5.78, 12.91], [11.49, 2.89, 10.8], [2.68, 12.13, 3.3], [13.92, 8.65, 8.71], [10.2, 12.57, 10.44], [4.37, 4.23, 11.28], [12.29, 11.95, 8.01], [12.25, 8.49, 11.93], [13.2, 0.23, 12.15], [6.97, 7.64, 4.03], [7.11, 10.5, 1.64], [7.92, 13.34, 13.54], [12.03, 3.27, 7.27], [3.16, 2.46, 3.01], [6.65, 4.79, 0.4], [12.32, 7.1, 5.46], [6.68, 0.1, 9.85], [0.8, 3.62, 10.01], [9.77, 9.94, 4.73], [8.52, 8.91, 12.06], [9.58, 2.39, 4.61], [11.14, 6.34, 9.12], [9.91, 5.79, 2.72], [4.93, 1.62, 13.46], [6.73, 2.46, 7.46], [1.66, 3.35, 6.41], [5.93, 0.1, 2.85], [0.8, 0.44, 8.24], [4.04, 0.35, 6.26], [3.55, 11.38, 13.54], [3.71, 11.87, 8.98], [0.64, 11.16, 10.85], [6.26, 3.92, 4.02], [1.48, 6.15, 12.6], [6.78, 10.04, 8.8], [9.63, 13.35, 2.7]], "Te": [[3.41, 6.21, 2.64], [13.41, 4.05, 3.42], [3.61, 8.4, 10.41], [4.29, 6.15, 6.94], [5.24, 7.76, 13.8]]}}, "density": {"method": "The volume that VASP's r²SCAN+rVV10 gave after the learned potential's quench.", "known_error": "It was about 4% under the measured density in 32 chalcogenide glasses and films.", "g_per_cm3": 4.82}, "thermal_conductivity": {"method": "Calculated by the harmonic theory of Allen and Feldman, in r²SCAN+rVV10 without spin, by our plane-wave PAW DFT code. That relaxed the cell's atoms again at its volume, to 0.003 eV/Å, and found its force constants by perturbation theory, at 300 eV and Γ. They were interpolated to 4×4×4 wavevectors, with the long-ranged forces of the Born charges. A mode's diffusivity sums its couplings to the others by the heat flux, and we gave that sum's delta function a Gaussian's standard deviation of 0.39 meV, which is four spacings of the lower half of the modes. The modes have Bose–Einstein statistics, and the structure is frozen at every temperature. Anharmonicity, the long free paths of sound waves, any electrons' heat and a film's interfaces are left out.", "known_error": "It usually reads low, and it failed its check on changes. For about 35 chalcogenide glasses and films at room temperature, it gave a median of about 0.75 of the measured value, and 0.6 to 1.15 for eight in ten. Most bulk selenides read about 0.7, as did Ge₂Sb₂Te₅, the best-measured film, while one laboratory's films and two Te-rich glasses mostly read high. It followed the changes among bulk Ge–Ga–Se glasses, but among like tellurides it did worse than assuming none. Other temperatures are unchecked, and many such glasses soften or crystallise below 600 K.", "at_300_k_w_per_m_k": 0.208, "along_x_y_and_z_at_300_k_w_per_m_k": [0.188, 0.223, 0.214], "by_temperature_w_per_m_k": {"100 K": 0.184, "150 K": 0.198, "200 K": 0.204, "250 K": 0.207, "300 K": 0.208, "400 K": 0.21, "500 K": 0.211, "600 K": 0.211}}, "dielectric_response": {"method": "Perturbation theory in r²SCAN+rVV10 by our DFT code, on one shifted k-point, with the ions' part from the harmonic modes at Γ. One soft mode can dominate that part in a cell.", "known_error": "These weren't checked against measurements, and defect levels in a quenched cell's gap can inflate them. In 99 chalcogenide cells the electronic constant was a median 6% above that of a method in VASP, and the static one 9%. In this cell, the program warned that the k-points may be too few for this response.", "electronic_dielectric_constant": 11.6, "static_dielectric_constant": 25.9, "mean_born_charges_e": {"Ge": 2.36, "Se": -2.08, "Te": -1.34}}, "run_times": ["r²SCAN+rVV10 relaxation, perturbation theory with a field and Allen–Feldman sums in our DFT code (100 atoms): 1,043 s on 16 vCPUs (AMD EPYC)."]}